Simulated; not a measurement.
{"property": "capture of carriers at a defect's level", "host": "wurtzite AlN", "formula": "AlN", "space_group": "P6_3mc", "defect": "O on a site of N next to an interstitial N", "symbol": "O_N–N_i", "level": "(-1/-2)", "method": "Every value is calculated by DFT, and not measured, in our plane-wave PAW DFT code. Each is under its method's name: the screened hybrid HSE06; DD-r²SCAN, which is r²SCAN with a share of 1/ε∞ = 0.236 of unscreened exact exchange; the middle-range hybrid HISS; or plain r²SCAN, whose gap is too narrow. The cell has 160 sites, on r²SCAN's lattice, with one mean-value k-point and smooth cutoffs centred on 510 eV (HSE06 and HISS) and 540 eV (DD-r²SCAN and r²SCAN). Each charge's start came from a search of many sites, shapes and spins in r²SCAN and HSE06, on an earlier build, or from further HSE06 relaxations that bettered it. HSE06 relaxed those starts. To find two states that a downhill path joins, one charge's structure is then given the other charge and relaxed. Each method relaxed both states at those spins, and followed each along the line through the minima, with closed shells kept unpolarised. Lower electronic states were searched for at both minima's structures, and not at the other points. The points take a looser SCF tolerance than the default, which moved a test's energy by under 0.2 meV. Where the carrier leaves its orbital on the defect, the difference of the two curves is extended as a straight line. Levels have Kumagai and Oba's correction (Phys. Rev. B 89, 195205), and count from that method's own band edges. The ions beyond the cell are added, as a second vibration that a point charge displaces, to the relaxation energies, Huang–Rhys factors, light, barriers and cross-sections. Cross-sections follow Alkauskas, Yan and Van de Walle (Phys. Rev. B 90, 075202), on each method's anharmonic curves. All take HSE06's electron–phonon coupling with the bands within 26 meV of the edge, uncorrected for the cell's charge, and a point charge's Sommerfeld factor at HSE06's harmonic mean mass. That analysis is by our own code. There is no spin–orbit coupling, dispersion term, vibrational entropy or narrowing of the gap by vibrations.", "lab_check": {"result": "This kind missed most of the marks that were set before it was compared with measurements. Only its levels passed. The figures are HSE06's, mostly for Si, Ge and GaN, and no gate oxide or silicon nitride was checked.", "levels": "Passed in HSE06 and DD-r²SCAN, and missed in the other two. 55 of 57 were found, and missed by 0.13 eV on average (10% of the gap), and by up to 0.67. DD-r²SCAN's missed by 0.13, HISS's by 0.18 and r²SCAN's by 0.28. Differences within a host missed by 0.14 eV, which is 90% of their mean size, though those over 0.2 eV had the right sign in 93% of pairs. The only three in oxides (Ga₂O₃ and ZnO) were all about 0.4 eV too shallow (34 to 71% of their depth). HSE06's gaps of GaN and AlN are 8% too narrow, and the other hybrids' 5 to 16% too wide. Oxides' gaps may be further off.", "relaxation_energies": "Missed. 20 were too large by 0.17 eV on average (53% of the measured mean), as an offset and not a factor, and the other hybrids' were larger still. In GaN about 0.07 eV of that comes from how the measured ones are defined. Changes within a host were good to 28%, and those over 0.1 eV had the right sign in 96% of pairs. Ten phonon energies were 37% too low, largely as they leave out the ions beyond the cell.", "light": "Missed. All 16 energies were too low, by 0.45 eV on average (17%; DD-r²SCAN's missed by 12% and HISS's by 11%) and by up to 1.3 in ZnO, though changes over 0.2 eV within a host all had the right sign. Ten widths in GaN were within 11% on average, but their order was unreliable.", "cross_sections": "Missed badly. 30 of 44 got a value. The 16 that release under three times their relaxation energy were off by a median factor of 10, and by up to 10⁵. The other 14 were off by a median factor of about 6,000, and by up to 10¹⁰ or more, nearly all too low, as were all 7 at attractive centres.", "barriers": "Missed. The cross-sections' own had a value for only 11, which missed by 0.02 eV on average, or as much as their size. Of the 16 classical barriers on the curves, 8 were under 0.1 eV, and the rest were 0.12 to 2.3 eV. So a high barrier or a small cross-section here doesn't show that the real capture is slow."}, "known_error": "A random sample, of 69 levels of 25 defects, was repeated in HSE06 in a cell about twice as large, at one k-point. In gaps over 2 eV the levels moved by 0.3% of the gap on average, the relaxation energies by 1.5% of their mean and the barriers by 5% of theirs. In narrower gaps those were 1.3%, 7% and 27%, the last mostly in a few cases. Cross-sections typically moved under twofold, but at worst by over 10⁵ (in Ge). By the later, fuller set of those repeats, about one in nine distances between the minima, and one in seven Huang–Rhys factors, moved by 10% or more. Searching 26 crossings in all coordinates changed their barriers by about 20% of their mean, and lowered 5 by over 0.1 eV. In a small cell, VASP's HSE06 repeated 172 sums of the two relaxation energies to 0.3% of their mean in the wider gaps, and to 0.5% in the narrower. In one more it ended in another electronic state, and was 55% higher. A barrier that rests on an extended curve is rough. Searching 61 defects again, with three times the random moves, found a lower state at 7 of their 183 stable charges (4%).", "definitions": "Q is the mass-weighted distance along the straight line from the higher charge's minimum (x = 0) to the lower's (x = 1). A charge's relaxation energy is its energy at the other's structure above its own minimum. Its phonon energy is from the cell's curvature along Q about that minimum, and its Huang–Rhys factor counts the phonons in its relaxation. A barrier on the curves is the least classical energy at which the two states meet, with the carrier at its band's edge. Tunnelling or a crossing off the line can make a real activation energy far lower, and a repulsive centre's field adds to it. Marcus's is (released − λ)²/4λ, for the mean relaxation energy λ, where the two are within twofold. A capture is inverted if it releases more than the final charge's relaxation energy. Light's energies are vertical ones, between the level and that band's edge. They're given where they lie in the gap and both charges keep the carrier on the defect, and don't show that it glows. A width is at half height, for a Gaussian. It takes one vibration along the line for all those in the cell, and so is narrower than they would give wherever soft and stiff ones both take part. A cross-section is for direct capture by many phonons alone, into one final structure, and is the coefficient over √(3kT/m), with the density-of-states mass. It leaves out capture through excited or hydrogen-like states, other vibrations, Auger capture and light, so a real one can be far larger. The carrier is taken to be in its band, though many oxides trap holes by themselves. A host's atom between the sites, with an empty site beside it, has sometimes just swung aside by about 1 Å, with its bonds whole. A small v is a vacancy.", "notes_with_values_in_HSE06_unless_they_name_another_method": ["Some of these results are doubtful; see the notes after them."], "band_gap_eV": {"HSE06": 5.59, "DD-r²SCAN": 6.65, "HISS": 6.62, "r²SCAN": 4.91}, "level_above_valence_band_eV": {"HSE06": 3.05, "DD-r²SCAN": 3.59, "HISS": 3.5, "r²SCAN": 2.59}, "distance_between_the_minima_u½Å": {"HSE06": 3.28, "DD-r²SCAN": 3.53, "HISS": 3.41, "r²SCAN": 3.33}, "longest_move_of_an_atom_Å": {"HSE06": 0.62, "DD-r²SCAN": 0.66, "HISS": 0.64, "r²SCAN": 0.62}, "part_of_each_relaxation_energy_from_ions_beyond_the_cell_eV": 0.2, "states": [{"charge": -1, "net_spin_μB": 1, "structure_in_HSE06": "One O lies between the sites, with 3 Al at 1.73 to 1.96 Å and 1 N at 2.03 Å. Of the host's other atoms, these have drawn together: Al–N from 3.08 to 2.05 Å. Of the host's other atoms, these have drawn apart: Al–N from 1.90 to 3.14 Å.", "relaxation_energy_eV": {"HSE06": 1.53, "DD-r²SCAN": 1.65, "HISS": 1.72, "r²SCAN": 1.42}, "phonon_energy_meV": {"HSE06": 42, "DD-r²SCAN": 43, "HISS": 44, "r²SCAN": 41}, "Huang_Rhys_factor": {"HSE06": 34.0, "DD-r²SCAN": 36.0, "HISS": 36.0, "r²SCAN": 31.0}}, {"charge": -2, "net_spin_μB": 0, "structure_in_HSE06": "One O lies between the sites, with 4 Al at 1.74 to 2.27 Å. Of the host's other atoms, these have drawn together: Al–N from 3.08 to 2.08 Å. Of the host's other atoms, these have drawn apart: Al–N from 1.90 to 2.91 Å.", "relaxation_energy_eV": {"HSE06": 1.8, "DD-r²SCAN": 1.9, "HISS": 1.95, "r²SCAN": 1.72}, "phonon_energy_meV": {"HSE06": 45, "DD-r²SCAN": 47, "HISS": 47, "r²SCAN": 44}, "Huang_Rhys_factor": {"HSE06": 37.0, "DD-r²SCAN": 38.0, "HISS": 39.0, "r²SCAN": 36.0}}], "electron_capture": {"reaction": "O_N–N_i(-1) + e⁻ → O_N–N_i(-2)", "centre": "repulsive", "energy_released_eV": {"HSE06": 2.55, "DD-r²SCAN": 3.06, "HISS": 3.12, "r²SCAN": 2.32}, "barrier_on_the_curves_eV": {"r²SCAN": 0.07}, "Marcus's_barrier_eV": {"HSE06": 0.12, "DD-r²SCAN": 0.23, "HISS": 0.23, "r²SCAN": 0.09}, "emitted_light_eV": {"HSE06": 0.75, "DD-r²SCAN": 1.15, "HISS": 1.18, "r²SCAN": 0.6}, "its_width_at_0_K_eV": {"DD-r²SCAN": 0.64, "HISS": 0.67}, "absorbed_light_that_frees_the_carrier_eV": {"HSE06": 4.08, "DD-r²SCAN": 4.71, "HISS": 4.84, "r²SCAN": 3.74}, "doubts_on_the_cross_section": "With the coupling at O_N–N_i(-1) instead, HSE06 gives 1.7e-19 cm².", "direct_multiphonon_cross_section_at_300_K_cm²": {"HSE06": 3.4e-18, "DD-r²SCAN": 1.6e-19, "HISS": 1.8e-19, "r²SCAN": 7.6e-18}, "its_range_among_the_hybrids_in_decades": 1.3, "in_HSE06": {"coupling_eV_per_u½Å": 0.023, "coupling_taken_at": "O_N–N_i(-2)", "Sommerfeld_factor_at_300_K": 0.0077, "coefficient_at_300_K_cm³_per_s": 7.2e-11, "cross_section_cm²": {"150 K": 5.1e-19, "450 K": 9.7e-18}, "its_activation_energy_near_300_K_eV": 0.07}}, "hole_capture": {"reaction": "O_N–N_i(-2) + h⁺ → O_N–N_i(-1)", "centre": "attractive", "energy_released_eV": {"HSE06": 3.05, "DD-r²SCAN": 3.59, "HISS": 3.5, "r²SCAN": 2.59}, "barrier_on_the_curves_eV": {"DD-r²SCAN": "not found, as too few points count"}, "Marcus's_barrier_eV": {"HSE06": 0.29, "DD-r²SCAN": 0.46, "HISS": 0.38, "r²SCAN": 0.16}, "emitted_light_eV": {"HSE06": 1.52, "DD-r²SCAN": 1.94, "HISS": 1.78, "r²SCAN": 1.17}, "its_width_at_0_K_eV": {"HSE06": 0.49, "DD-r²SCAN": 0.49, "HISS": 0.52, "r²SCAN": 0.46}, "absorbed_light_that_frees_the_carrier_eV": {"HSE06": 4.84, "DD-r²SCAN": 5.5, "HISS": 5.44, "r²SCAN": 4.31}, "doubts_on_the_cross_section": "An attractive centre often captures much faster through its hydrogen-like states.", "direct_multiphonon_cross_section_at_300_K_cm²": {"HSE06": 3e-20, "HISS": 9.5e-22, "r²SCAN": 2.5e-18}, "its_range_among_the_hybrids_in_decades": 1.5, "in_HSE06": {"coupling_eV_per_u½Å": 0.011, "coupling_taken_at": "O_N–N_i(-1)", "Sommerfeld_factor_at_300_K": 32.0, "coefficient_at_300_K_cm³_per_s": 2.8e-13, "cross_section_cm²": {"150 K": 3.1e-20, "450 K": 5.2e-20}, "its_activation_energy_near_300_K_eV": 0.02}}, "agreement_between_methods": {"the_level_lies": {"in the gap's upper half": "HSE06, DD-r²SCAN, HISS and r²SCAN"}, "the_lower_barrier_on_the_curves_is": {"the electron's": "HSE06, HISS and r²SCAN"}, "the_electron's_capture_is": {"inverted": "HSE06, DD-r²SCAN, HISS and r²SCAN"}, "the_hole's_capture_is": {"inverted": "HSE06, DD-r²SCAN, HISS and r²SCAN"}, "range_of_λ_among_the_hybrids_as_percent_of_its_mean": 10}, "atoms_in_HSE06": {"orbital_that_takes_the_carrier": "By Löwdin's projections at x = 0.5 and one k-point, which can make like atoms differ, it has 53% on N1 (mostly p), 19% on O1 (mostly p) and 11% on N2 (mostly p), and 2% on the half of the atoms that is furthest from the defect.", "bonds_and_near_distances_that_change_most_Å_from_-1_to_-2": ["Al4–O1 2.549 → 1.925", "Al5–O1 2.566 → 1.945", "O1–N1 2.03 → 2.39", "Al3–O1 1.962 → 2.305", "Al2–O1 1.951 → 2.269", "Al6–N4 1.997 → 2.111", "Al5–N3 1.921 → 2.033"], "columns": "atom | place at x = 0, in Å from the defect's middle | move to x = 1, in Å | moments at x = 0 and 1, in μB | Bader charges likewise", "nearest_atoms": ["O1 | 0.00 0.00 0.00 | -0.43 -0.26 -0.35 | 0.23 0.00 | -1.58 -1.77", "Al1 | 0.73 0.43 -1.51 | -0.01 -0.01 0.04 | 0.01 0.00 | 2.50 2.49", "Al2 | 0.77 -1.23 1.30 | -0.03 -0.03 0.00 | 0.01 0.00 | 2.51 2.50", "Al3 | -0.68 1.30 1.30 | -0.05 0.01 0.01 | 0.01 0.00 | 2.51 2.49", "N1 | 1.07 0.63 1.60 | -0.13 -0.07 -0.18 | 0.52 0.00 | -1.92 -2.45", "Al4 | -0.70 -2.16 -1.15 | 0.02 0.14 0.06 | 0.01 0.00 | 2.49 2.50", "Al5 | -2.24 0.49 -1.16 | 0.14 -0.06 0.06 | 0.01 0.00 | 2.48 2.50", "Al6 | 0.84 0.49 3.64 | 0.03 0.01 -0.13 | 0.03 0.00 | 2.50 2.50", "N2 | 2.51 1.47 3.34 | 0.01 0.01 -0.01 | 0.10 0.00 | -2.41 -2.49", "N3 | -3.83 1.37 -1.78 | 0.05 -0.01 0.03 | 0.00 0.00 | -2.48 -2.47", "N4 | 0.84 0.49 5.64 | 0.01 0.00 -0.01 | 0.00 0.00 | -2.48 -2.47"]}, "curves_in_HSE06": {"columns": "x | Q in u½Å | the cell's energy in eV above its own minimum, of O_N–N_i(-1) | of O_N–N_i(-2). Brackets mark a point that the curve leaves out, as one charge's electrons are changing their state there or before it, and a dash one that wasn't obtained.", "points": ["-0.93 | -3.04 | 2.599 | (6.659)", "-0.70 | -2.29 | 1.413 | (5.214)", "-0.48 | -1.57 | 0.623 | 3.820", "-0.26 | -0.87 | 0.178 | 2.670", "0.00 | 0.00 | 0.000 | 1.596", "0.17 | 0.55 | 0.058 | 1.100", "0.33 | 1.09 | 0.213 | 0.719", "0.50 | 1.64 | 0.435 | 0.428", "0.67 | 2.19 | 0.699 | 0.209", "0.83 | 2.73 | 0.995 | 0.059", "1.00 | 3.28 | 1.334 | 0.000", "1.27 | 4.15 | 2.069 | 0.234", "1.41 | 4.62 | 2.662 | 0.646", "1.56 | 5.13 | (3.573) | 1.449", "1.71 | 5.61 | – | 2.648"]}, "host_crystal": {"primitive_cell_Å": ["3.1071 0.0000 0.0000", "-1.5536 2.6908 0.0000", "0.0000 0.0000 4.9789"], "supercell_matrix": [[-4, 0, 0], [1, -2, 2], [2, 5, 0]], "nearest_image_Å": 12.4, "means_over_directions_in_r²SCAN": {"optical_permittivity": 4.24, "static_permittivity": 8.23, "mean_longitudinal_optical_phonon_meV": 113}, "masses_of_one_band_and_valley_in_HSE06": {"electron": {"density_of_states": 0.3, "harmonic_mean": 0.3}, "hole": {"density_of_states": 1.6, "harmonic_mean": 0.64}}}, "notes_on_the_results": {"notes_with_values_in_HSE06_unless_they_name_another_method": ["In O_N–N_i(-1), O has left its site.", "O_N–N_i(-1) is never the lowest charge if another defect of the same atoms counts at -2 (a negative U), by at least 0.63 eV: 0 and -2 are equal at 3.32 eV from the valence band's edge.", "This O_N–N_i(-2) lies 0.37 eV above the lowest that was found at that charge, and so is metastable. The level between the two charges' lowest states is at 2.68 eV from the valence band's edge.", "In O_N–N_i(-2), O has left its site.", "In HSE06, DD-r²SCAN, HISS and r²SCAN an atom moves by over 0.6 Å, so one straight vibration describes the change only roughly."]}, "run_times": ["HSE06 relaxation and search for lower electronic states in our DFT code, 4 runs (161 atoms): 21 to 42 s each on one H100.", "HSE06 in our DFT code: both charges' relaxations, the points of both curves, and the searches for lower electronic states (161 atoms): 194 s on one H100.", "HSE06 relaxation of the perfect supercell, and band edges in the primitive cell, in our DFT code (160 atoms): 10 s on one H200.", "HSE06 electron–phonon couplings with the band edges in our DFT code (161 atoms): 93 s on one H100.", "DD-r²SCAN in our DFT code: both charges' relaxations, the points of both curves, and the searches for lower electronic states (161 atoms): 167 s on one H100.", "DD-r²SCAN relaxation of the perfect supercell, and band edges in the primitive cell, in our DFT code (160 atoms): 15 s on one H200.", "HISS in our DFT code: both charges' relaxations, the points of both curves, and the searches for lower electronic states (161 atoms): 248 s on one H100.", "HISS relaxation of the perfect supercell, and band edges in the primitive cell, in our DFT code (160 atoms): 26 s on one H200.", "r²SCAN in our DFT code: both charges' relaxations, the points of both curves, and the searches for lower electronic states (161 atoms): 634 s on 32 vCPUs (AMD EPYC 9755).", "r²SCAN relaxation of the perfect supercell, and band edges in the primitive cell, in our DFT code (160 atoms): 20 s on one H200."]}